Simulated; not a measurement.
{"formula": "NiCu3", "space_group": "P2/m", "property": "Bader charges", "method": {"name": "r²SCAN, with Bader's analysis of the density", "program": "our DFT code", "known_error": "In our tests on over 100 crystals, our DFT code's and VASP's mean charges of an element differed by 0.01 e in the median, and by about 0.3 e at most, in perchlorates, where our DFT code's match a calculation with all the electrons."}, "notes": ["A Bader charge is not an oxidation state: in a salt it's usually smaller, and in an alloy it also counts how the atoms share the space.", "Our own script averages the atoms' charges, and gives any maximum of the density on a bond between two like atoms of a non-metal or metalloid to those atoms.", "Electrons between the atoms, as in an electride, count as an atom's unless the density has a maximum there."], "values": {"mean_charges_e": {"Ni": -0.07, "Cu": 0.02}, "mean_basin_volumes_Å3": {"Ni": 11.4, "Cu": 11.1}}, "structure": {"cell": {"a": 2.441, "b": 4.059, "c": 4.548, "beta": 97.2}, "sites": [["Ni", "1a", 0, 0, 0], ["Cu", "1g", 0.5, 0, 0.5], ["Cu", "2n", 0.2536, 0.5, 0.7525]], "relaxed_in": "r²SCAN", "starting_structure": "a calculated one from the Alexandria database"}, "ground_state": {"method": "r²SCAN", "program": "our DFT code", "energy_above_hull_meV_per_atom": 68, "magnetic_order": "none"}, "notes_on_the_results": {"notes": ["The remaining notes are on the crystal's structure and ground state.", "Another structure of this formula, one built by analogy with a form of PdCu₃, in space group P4/mmm, lies 43 meV per atom below the crystal."]}, "run_times": {"this_property": ["Our DFT code, r²SCAN single point with Bader charges (4 atoms, 4,840 k-points): 24 s on 16 vCPUs (AMD EPYC)."]}}